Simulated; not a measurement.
{"formula": "TiFeGe2", "space_group": "P4/nmm", "property": "Bader charges", "method": {"name": "r²SCAN, with Bader's analysis of the density", "program": "our DFT code", "known_error": "In our tests on over 100 crystals, our DFT code's and VASP's mean charges of an element differed by 0.01 e in the median, and by about 0.3 e at most, in perchlorates, where our DFT code's match a calculation with all the electrons."}, "notes": ["Sites are numbered by element in the order of the structure's list, and are given only where an element's atoms differ by 0.05 e or more.", "A Bader charge is not an oxidation state: in a salt it's usually smaller, and in an alloy it also counts how the atoms share the space.", "Our own script averages the atoms' charges, and gives any maximum of the density on a bond between two like atoms of a non-metal or metalloid to those atoms.", "Electrons between the atoms, as in an electride, count as an atom's unless the density has a maximum there.", "The remaining notes are on the crystal's structure and ground state.", "r²SCAN puts the magnetic metals Cr, Fe and Co too low in energy beside many of their compounds, so one that has been made can seem unstable, most of all where that element is among its competing phases.", "r²SCAN can give a metal moments that are too large, or that the real one lacks, and can choose the wrong order."], "values": {"mean_charges_e": {"Ti": 1.34, "Fe": 0.13, "Ge": -0.73}, "charges_of_unlike_sites_e": {"Ge1": -0.5, "Ge2": -0.97}, "mean_basin_volumes_Å3": {"Ti": 10.5, "Fe": 12.5, "Ge": 18.4}}, "structure": {"origin_choice": 2, "cell": {"a": 3.636, "c": 9.042}, "sites": [["Ti", "2c", 0.25, 0.25, 0.2721], ["Fe", "2a", 0.75, 0.25, 0], ["Ge", "2b", 0.75, 0.25, 0.5], ["Ge", "2c", 0.25, 0.25, 0.8108]], "relaxed_in": "r²SCAN", "starting_structure": "a guess, made by putting other elements into a known structure and scaling its cell"}, "ground_state": {"method": "r²SCAN", "program": "our DFT code", "energy_above_hull_meV_per_atom": 35, "magnetic_order": "antiferromagnetic"}, "run_times": {"this_property": ["Our DFT code, r²SCAN single point with Bader charges (16 atoms, 392 k-points, spin-polarised): 26 s on 16 vCPUs (AMD EPYC)."]}}